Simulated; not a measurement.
{"step": "CH3NCH* → CH3NC* + H*", "face": "IrAl(110)", "about": "Part of a network of reactions for the thermal atomic layer deposition of IrAl on itself. The slab was cut from the crystal at rev-vdW-DF2's lattice (a = 3.006 Å), and is 6.5 Å thick, with its lowest 50% of atoms held and Al and Ir outermost. In rev-vdW-DF2 it had the lowest surface energy, by only 1 to 3%, of 8 endings of 5 low-index faces that aren't polar, each in its smallest cell, at chemical potentials midway between those of the film's equilibria with its two neighbouring solids. In rev-vdW-DF2's tests of this slab with Cl, CO and an adatom, a finer k-mesh than the energies' moved an energy of adsorption by up to 0.04 eV (2.2%), a wider cell (where the site was the same) by 0.02 eV (1.0%), and more held layers by 0.08 eV (4.1%), where the percentages are of those energies' mean size.", "method": "Plane-wave PAW DFT in our DFT code. rev-vdW-DF2 made the structures and vibrations, from starts that learned potentials proposed, and r²SCAN+rVV10, optB88-vdW and RPBE are single points on those structures. optB88-vdW is close kin to rev-vdW-DF2, so their agreement shows little, and RPBE has no dispersion, so it binds large fragments too weakly. A star marks what is adsorbed. Each fragment is alone in its cell on a clean face, where a film that grows is crowded and rough. Energies are electronic, with no zero-point energy unless they say so. The slab is Al32Ir32, with its lowest 32 atoms held, in a cell of 1.02 nm² by 25 Å, with a dipole correction. Its k-mesh is 2×2 shifted for structures and 3×3 for energies, which are extrapolated from a Gaussian smearing of 0.2 eV. Each energy had a search for lower electronic states. rev-vdW-DF2's also tested for a magnet, and the other methods have spin only where it found one. Wavenumbers are with the slab held still, so by the reduced mass the stretch of a bond to one of its atoms is too low, by up to about half where that atom is much the lighter. Reactants and products are each at their lowest found, and apart, from runs that aren't among those timed here. Atoms count as bonded within 1.22 times the sum of their covalent radii plus 0.1 Å, and hollows of different stacking aren't told apart.", "search": "The learned potential PET-MAD began 18 scans and 40 guesses with the bonds half made, and refined the lowest, which it also tried at 24 other places. Another learned potential climbed from 32 copies of the lowest tops. DFT tried 3 of the lowest paths, and a lower one may exist. Moves between sites and conformers are taken to be faster than the step. One calculator jumped between all these structures, which is the likely cause of any warning on its trajectory's energy.", "known_errors": ["Against 15 barriers of small molecules on Ru, Rh, Ir and NiAl, derived from measurements (three are those of functionals that match molecular beams, one of them RPBE), the mean absolute error was 0.41 eV (46% of the mean size) in rev-vdW-DF2, 0.50 (55%) in r²SCAN+rVV10, 0.35 (39%) in optB88-vdW and 0.16 (18%) in RPBE. On average rev-vdW-DF2 put the 7 from the gas 0.56 eV (77%) too low, the 5 splittings on the surface 0.29 eV (31%) too low and the 3 recombinations 0.28 eV (22%) too high. In rev-vdW-DF2, 29 differences between them of over 0.2 eV (0.87 on average) were 58% off, and 86% had the right sign. So rev-vdW-DF2 missed our pass mark (0.2 eV and 25%, with differences under 50% off and 85% right in sign). RPBE met it. Trends between faces are barely tested. No measured case had a halogen, a precursor or a large ligand, or was on Mo or a silicide.", "A random 162 steps were searched again on PET-MAD alone, about three times as hard and from another seed. In rev-vdW-DF2 its top was over 0.1 eV lower (about 14% of a typical barrier) in 24, and that much higher in 11. Only 10 of the lower ones were converged saddles that lead to the products, and those were at most 0.5 eV lower.", "As a test of the program alone, VASP made r²SCAN+rVV10 single points on the same structures for 1099 steps of smaller fragments without spin. Its barriers differed from our DFT code's by a mean 0.004 eV (0.6% of their mean size), and by at most 0.03."], "outcome": "The top is a saddle that was converged on DFT's forces, with a negative curvature along its mode. DFT relaxations from its two sides gave the structures before and after it. Those could stop at 0.05 eV/Å, so either may be a shelf and no true minimum.", "top_above_the_reactants_eV": {"rev-vdW-DF2": 1.11, "r²SCAN+rVV10": 1.08, "optB88-vdW": 1.15, "RPBE": 1.17, "range": "0.09 eV, 8% of their mean size (0.07 eV without RPBE)"}, "reaction_energy_eV": {"rev-vdW-DF2": -0.2, "r²SCAN+rVV10": -0.29, "optB88-vdW": -0.21, "RPBE": -0.48, "range": "0.28 eV, 95% of their mean size (0.09 eV without RPBE)", "signs": "agree"}, "rates": {"about": "By transition-state theory, at kT/h over the highest in free energy of the top and the two sides, with no tunnelling, diffusion or count of equivalent paths. Where two fragments meet, a constant is per site, and is to be multiplied by both coverages. The adsorbate's atoms vibrate harmonically on a rigid slab, with imaginary modes and those under 50 cm⁻¹ raised to that, which understates the entropy of what is loosely bound.", "°C": [200, 300, 400], "forward": {"rev-vdW-DF2_zero_point_change_to_the_top_eV": -0.17, "rev-vdW-DF2_prefactor_over_the_top_at_300_°C_per_s": "9.7e+12", "log10_rate_constant_per_s": {"rev-vdW-DF2": [2.8, 4.7, 6.0], "r²SCAN+rVV10": [3.2, 5.0, 6.2], "optB88-vdW": [2.4, 4.3, 5.7], "RPBE": [2.3, 4.2, 5.6], "range": [0.9, 0.8, 0.6], "range_without_RPBE": [0.8, 0.7, 0.5]}}, "backward": {"rev-vdW-DF2_zero_point_change_to_the_top_eV": -0.03, "rev-vdW-DF2_prefactor_over_the_top_at_300_°C_per_s": "3.8e+10", "log10_rate_constant_per_s": {"rev-vdW-DF2": [-3.0, -0.7, 0.9], "r²SCAN+rVV10": [-3.7, -1.2, 0.5], "optB88-vdW": [-3.5, -1.1, 0.6], "RPBE": [-6.6, -3.7, -1.6], "range": [3.6, 3.0, 2.5], "range_without_RPBE": [0.7, 0.5, 0.4]}}}, "in_rev-vdW-DF2": {"apart": {"CH3NCH*": "C to 1 Ir; N to 1 Ir", "CH3NC*": "C to 1 Ir", "H*": "H to 1 Ir"}, "along_the_path": {"before": {"eV_against_the_top_on_the_structures_mesh": -1.11, "parting_C1–H2_Å": 1.1, "bonded": "C to 2 Ir; N to 1 Al and 1 Ir"}, "top": {"eV_against_the_top_on_the_structures_mesh": 0.0, "parting_C1–H2_Å": 1.42, "bonded": "C to 1 Al and 2 Ir; H to 1 Ir; N to 1 Al"}, "after": {"eV_against_the_top_on_the_structures_mesh": -1.33, "parting_C1–H2_Å": 3.12, "bonded": "C to 1 Ir; H to 1 Ir"}}, "at_the_top": {"bonds_to_the_slab_Å": {"C1–Ir(s)": [2.0, 2.29], "C1–Al(s)": [2.2], "H2–Ir(s)": [1.74], "N3–Al(s)": [2.19]}, "own_bonds_Å": {"C1–N3": 1.29, "N3–C4": 1.45, "C4–H5": 1.11, "C4–H6": 1.1, "C4–H7": 1.1}, "bader_charge_e": -0.64, "bader_charges_e": {"C1": 0.23, "H2": -0.03, "N3": -1.25, "C4": 0.33, "H5": 0.01, "H6": 0.04, "H7": 0.04}, "work_function_eV": {"clean": 5.22, "with_it": 4.68}, "d_band_centre_of_the_bonded_atoms_when_clean_eV": -1.69, "largest_move_of_a_slab_atom_Å": 0.23, "wavenumbers_cm-1": "625i 101 116 147 217 251 295 395 634 792 935 1065 1106 1358 1417 1427 1499 1646 2885 2977 3016", "structure_Å": "C1 0.00 0.00 1.32; H2 -1.31 -0.51 1.53; N3 0.84 -0.62 2.09; C4 0.50 -1.69 3.01; H5 -0.46 -2.17 2.75; H6 0.42 -1.27 4.03; H7 1.30 -2.44 3.01; Al(s) 1.38 -1.12 0.03; Ir(s) 0.18 1.35 -0.13; Ir(s) -1.49 -0.95 -0.14"}}, "run_times": ["a search for a fragment's poses with the learned potential PET-MAD (71 atoms): 322 s on 16 vCPUs (AMD EPYC).", "a search for a step's saddles with the learned potential PET-MAD (71 atoms): 927 s on 16 vCPUs (AMD EPYC).", "rev-vdW-DF2 search for a saddle and its ends in our DFT code, with the learned potential PET-MAD choosing the steps (71 atoms): 851 s on 16 vCPUs (AMD EPYC).", "rev-vdW-DF2 relaxation of a slab in our DFT code (64 atoms): 18 s on 16 vCPUs (AMD EPYC).", "rev-vdW-DF2 single point on a slab in our DFT code, with a search for lower electronic states, 3 runs (64 to 71 atoms): 13 to 277 s each on 16 vCPUs (AMD EPYC, Intel Xeon).", "r²SCAN+rVV10 single point on a slab in our DFT code, with a search for lower electronic states, 2 runs (64 to 71 atoms): 79 to 120 s each on 16 vCPUs (AMD EPYC).", "optB88-vdW single point on a slab in our DFT code, with a search for lower electronic states, 2 runs (64 to 71 atoms): 30 to 44 s each on 16 vCPUs (AMD EPYC).", "RPBE single point on a slab in our DFT code, with a search for lower electronic states, 2 runs (64 to 71 atoms): 19 to 29 s each on 16 vCPUs (AMD EPYC).", "searches for saddles and their ends with a learned potential, and not DFT (71 atoms): 30 s on one shared H100.", "rev-vdW-DF2 force constants of an adsorbate by finite differences in our DFT code, 2 runs (71 atoms): 187 to 265 s each on 16 vCPUs (AMD EPYC)."]}